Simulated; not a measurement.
{"formula": "Cu2Al2Se3S", "space_group": "C2", "property": "point defect", "of": {"defect": "interstitial H"}, "method": {"name": "HSE06 supercell at one k-point, with the atoms held where r²SCAN left them after a search in PBEsol, and corrected for its size", "program": "VASP 6.6.1, with our DFT code for the band gap and the permittivities, and pydefect 0.10.1 for the correction", "known_error": "Hydrogen's levels were 0.09 eV from measured ones on average in eight semiconductors."}, "notes": ["Charges from +1 to −1 were calculated, in a supercell of 48 atoms whose images lie 10.3 Å apart. There, at one mean-value k-point, away from Γ, VASP relaxed twelve defect structures with PBEsol, and then, with r²SCAN, the best at each charge that the defect held. A relaxation stops, often at its first step in the second functional, once it is predicted to gain under 4 meV more in the first or 8 meV in the second, and that gain is counted. One that runs out of steps may have up to 50 meV left. The size correction (after Kumagai and Oba) uses a static permittivity of 8.5 to 8.9 by axis.", "Only its likeliest places were calculated, so a lower one may have been missed. Only the nearest neighbours are listed, so longer bonds may be left out.", "The remaining notes are on the crystal's structure and ground state.", "r²SCAN puts Cu's and Ag's filled d levels too high, so such a compound's gap is typically 0.6 to 1.1 eV too narrow, and can close."], "caution": "Some of these results are doubtful; see the notes after them.", "values": {"host_band_gap_eV": 2.46, "stable_charges": [1, -1], "transition_levels": [{"charges": "+1/-1", "above_valence_band_eV": 0.95, "below_conduction_band_eV": 1.51}]}, "structure": {"cell": {"a": 12.183, "b": 5.52, "c": 5.516, "beta": 116.53}, "sites": [["Cu", "4c", 0.1179, 0, 0.8519], ["Al", "4c", 0.1227, 0.4793, 0.3787], ["Se", "2a", 0, 0.7332, 0], ["Se", "4c", 0.2502, 0.7341, 0.7502], ["S", "2b", 0, 0.2471, 0.5]], "relaxed_in": "r²SCAN", "starting_structure": "a calculated one from the Open Quantum Materials Database"}, "ground_state": {"method": "r²SCAN", "program": "our DFT code", "energy_above_hull_meV_per_atom": 4, "magnetic_order": "none"}, "notes_on_the_results": {"notes": ["VASP then ran HSE06 on four of the defect's structures and on the perfect cell, with the atoms held. Those are the states that were stable in r²SCAN or might become so, and the hybrid hasn't tested any other charge. The valence-band top is the perfect cell's highest level, moved by r²SCAN's step from its k-point to the true top, and the gap of 2.5 eV is HSE06's by our DFT code.", "As the Fermi level rises through the gap, the defect's charge goes from +1 to −1. (+1/−1) lies 0.95 eV above the valence-band top and 1.51 eV below the conduction-band bottom. It takes more than one electron at once (negative U), and there the charge 0 lies 0.25 eV higher.", "Counting from the valence-band top, the study from r²SCAN's energies, in the same gap, has (+1/−1) at 0.98 eV.", "At a charge of +1, it has 1 S at 1.38 Å, and one Cu atom has moved 0.8 Å away from it. At a charge of −1, it has 2 Al at 1.77 Å.", "HSE06 often makes so wide a gap too narrow, by a few tenths of an eV or, in the widest, by over 2 eV, so levels may lie further from one edge or both than is given, and one just inside the true gap may be missed."]}, "run_times": {"this_property": ["Our DFT code, r²SCAN single point (8 atoms, 60 k-points): 9 s on 4 vCPUs (Intel Xeon).", "Our DFT code, HSE06 single point with band energies (8 atoms, 60 k-points, bands at 2 k-points): 64 s on 16 vCPUs (AMD EPYC).", "Our DFT code, r²SCAN single point with band energies (8 atoms, 135 k-points, bands at 4 k-points): 18 s on 4 vCPUs (Intel Xeon 6975P-C).", "Our DFT code, r²SCAN DFPT Γ-point phonons, permittivity and Born charges with their ground state (8 atoms, 96 k-points, further k-points of its own for the field's response): 1.9 min on 4 vCPUs (AMD EPYC 9R45).", "pydefect, finite-size charge corrections, 23 runs: 2 to 3 s each on 4 vCPUs (AMD EPYC), summing to 51 s.", "Its runs, timed or not, include those on the perfect crystal, and the semilocal search for the defect's structures."]}}